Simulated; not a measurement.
{"film": "organosilicate glass (SiCOH) with one methyl group to three Si", "guest": "Ag", "method": "Plane-wave PAW DFT in our DFT code, at Γ, in fixed periodic cells with one added atom of the guest. Many starts were proposed by a learned potential, and r²SCAN found every structure here, with a cutoff of 330 eV, coarse grids and a held total spin. Energies are single points at those structures, with a free spin and the program's search for lower electronic states, in r²SCAN, r²SCAN+rVV10 and PBEsol at 570 eV, and in HSE06 and DD-PBE0 at 510 eV. (The cutoffs are smooth, and the program's warnings quote their upper ends, 10% higher.) Another method may prefer another site, spin or path than r²SCAN's. DD-PBE0 is PBE0 with 1/ε∞ of exact exchange, here 0.48. A full shell with a wide gap was tested for a magnetic state only in r²SCAN. There is no spin–orbit coupling, and no thermal or zero-point term. A cell's highest filled and lowest empty Kohn–Sham levels are given where they lie at the guest, shifted for its images, which can put them outside the gap.", "cells": "The film is modelled by 5 periodic cells, with no surface, which were chosen from 12 for a low energy and a wide gap. Each was built from chosen groups, with no dangling bond, by Wooten, Winer and Weaire's bond switching on our own rough springs, at a chosen 1.72 g/cm³, so its chemistry is assumed, and a deposited film has more defects. The learned potential PET-MAD-S 1.6 then relaxed each, with or without a brief anneal, and kept whichever of 60 or more local disturbances lowered it, and r²SCAN+rVV10 relaxed it to zero stress. This record uses 3 of them.", "check_against_measurements": "We found no measured energy of solution or charge level to check these against. Ten ions' bonds in silica, two silicate glasses and As₂Se₃ were a mean of 3.7% from those in X-ray absorption, and mostly too long, which missed our mark of 3%. The measured ions have compensating charges nearby, which these lack, and six are in a glass of another composition.", "known_errors": "Cells scatter by a median 0.14 eV, and in 10 trials another seed's first search moved the stablest energy by a mean of 0.15 eV (each about 6% of a typical one), and at worst by 0.65 eV. In cells four times as large, 9 energies at charge +1 moved by a mean of 0.02 eV (about 1%), 16 at +2 by 0.10 eV (2%), and 10 at higher charges by 0.25 eV (5%), and at worst by 0.53 eV. About a tenth of charged sites have a potential that is centred away from the guest, and can be further off. VASP's r²SCAN, at the same structures, differed from 21 energies of solution by a mean of 0.04 eV (1.5%). A search twice as hard found a site over 0.1 eV lower for 16 of 81 charges, and ended that much higher for 3. Real films have rarer and deeper sites, and other defects, than a few small cells do, and their density may differ.", "film_alone": {"atoms_in_a_cell": {"Si": 30, "C": 10, "O": 55, "H": 30}, "density_g_per_cm3": 1.79, "r²SCAN_permittivity_at_Γ_as_a_median_of_three_cells": {"static": 3.27, "optical": 2.07}, "gap_at_Γ_eV": {"r²SCAN": 6.36, "r²SCAN+rVV10": 6.22, "PBEsol": 5.68, "HSE06": 7.25, "DD-PBE0": 10.12}}, "definitions": "An energy of solution is that of moving one atom from its own crystal (fcc Ag, relaxed in each semilocal method on a dense mesh), or from the vacuum, to the lowest site found in a cell. Any electrons go to or from the middle of that method's gap. A real contact sets another Fermi level, and each eV higher adds the charge × 1 eV, so a negative energy needn't mean that the metal dissolves. A charge is the whole cell's, and needn't be the guest's oxidation state. Its images are corrected by Kumagai and Oba's scheme. Charges from −1 to +2 were tried. A learned potential relaxed over 100 starts in a cell, in its voids and its bonds, and at each charge r²SCAN relaxed the lowest few and some others. The guest replaces no atom, so a slow reaction with the film could end lower. A charge has values only if r²SCAN leaves no loose electron, hole or spin in the film in at least half of the cells, though the film's own bonds may take up or give a pair of electrons. A level under 0 or over the gap lies in a band. Two of the film's atoms count as bonded up to 0.33 Å over their covalent radii's sum, unless both are Si, Ge, B or P and they share two or more N, O or C neighbours. A bond is listed as broken or made only if their distance also changes by over 0.5 Å, and a metal's contacts with metals, Si or Ge aren't listed.", "stablest_charge_at_mid-gap": {"r²SCAN": "+1", "r²SCAN+rVV10": "+1", "PBEsol": "+1", "HSE06": "+1", "DD-PBE0": "+1"}, "its_mean_energy_of_solution_eV": {"from_its_crystal": {"r²SCAN": 1.98, "r²SCAN+rVV10": 1.9, "PBEsol": 2.27}, "from_the_free_atom": {"r²SCAN": -0.89, "r²SCAN+rVV10": -1.27, "PBEsol": -0.82, "HSE06": -0.67, "DD-PBE0": -1.15}}, "references'_moments_μB": {"the_free_atom": 1.0}, "mean_charge_levels_over_the_valence_edge_eV": {"r²SCAN": {"+2/+1": -0.66, "+1/0": 3.82, "0/−1": 4.78}, "r²SCAN+rVV10": {"+2/+1": -0.67, "+1/0": 3.87, "0/−1": 4.79}, "PBEsol": {"+2/+1": -0.88, "+1/0": 3.49, "0/−1": 4.11}, "HSE06": {"+2/+1": 0.04, "+1/0": 4.39, "0/−1": 5.64}, "DD-PBE0": {"+2/+1": 1.63, "+1/0": 6.35, "0/−1": 7.62}}, "methods_agree_on": {"the_stablest_charge": true, "the_sign_from_its_crystal": true, "the_sign_from_the_free_atom": true}, "by_charge": {"−1": {"mean_from_its_crystal_eV": {"r²SCAN": 4.22, "r²SCAN+rVV10": 4.33, "PBEsol": 4.17}, "mean_from_the_free_atom_eV": {"r²SCAN": 1.35, "r²SCAN+rVV10": 1.16, "PBEsol": 1.09, "HSE06": 2.11, "DD-PBE0": 2.7}, "r²SCAN_lowest_sites": {"cell 1": {"from_its_crystal_eV": 4.14, "charge_correction_in_that_eV": 0.53, "film's_bonds_changed": {"broken": {"C–H": 1}}, "neighbours_Å": "H 1.65, C 2.17", "guest's_Bader_charge_e": 0.1, "cell's_moment_μB": 0, "highest_filled_level": {"over_the_film's_valence_edge_eV": 4.16, "share_on_the_guest": 0.52}, "atoms_within_3.6_Å_of_the_guest_xyz": "H -0.63 -1.44 0.50; C 0.90 1.89 -0.55; H 0.70 2.57 0.28; H 1.97 1.72 -0.63; H 1.98 -2.02 0.98; H 1.57 -0.20 2.62; H -3.02 -0.69 -0.27; Si 0.19 2.45 -2.09; O 0.40 1.37 -3.29"}, "cell 2": {"from_its_crystal_eV": 4.25, "charge_correction_in_that_eV": 0.54, "film's_bonds_changed": {"broken": {"Si–C": 1}}, "neighbours_Å": "C 2.15, Si 2.38", "guest's_Bader_charge_e": -0.03, "cell's_moment_μB": 0, "highest_filled_level": {"over_the_film's_valence_edge_eV": 4.23, "share_on_the_guest": 0.23}, "atoms_within_3.6_Å_of_the_guest_xyz": "C -1.43 -1.34 0.86; Si 1.58 1.51 -0.96; H -2.31 -1.41 0.21; H -1.06 -2.36 0.97; H -1.80 -1.02 1.84; H -1.96 1.39 1.45; H 0.20 -2.86 -0.81; H -1.55 1.02 -2.77; O 2.28 2.55 0.16; H -3.10 1.47 0.13; O 2.96 0.80 -1.63; O 1.10 2.55 -2.20; H -1.27 -2.85 -1.76"}, "cell 3": {"from_its_crystal_eV": 4.28, "charge_correction_in_that_eV": 0.54, "film's_bonds_changed": {"broken": {"C–H": 1}}, "neighbours_Å": "H 1.65, C 2.17", "guest's_Bader_charge_e": 0.09, "cell's_moment_μB": 0, "highest_filled_level": {"over_the_film's_valence_edge_eV": 4.29, "share_on_the_guest": 0.49}, "atoms_within_3.6_Å_of_the_guest_xyz": "H 1.46 0.08 -0.76; C -1.93 -0.06 0.99; H -2.57 -0.78 0.48; H -1.84 -0.34 2.05; H 1.85 -2.11 -0.01; H 0.22 0.25 2.80; Si -2.52 1.60 0.73; H 2.74 -0.14 1.88; O -1.50 2.78 1.24; O -2.82 1.85 -0.89"}}}, "0": {"mean_from_its_crystal_eV": {"r²SCAN": 2.62, "r²SCAN+rVV10": 2.65, "PBEsol": 2.91}, "mean_from_the_free_atom_eV": {"r²SCAN": -0.25, "r²SCAN+rVV10": -0.52, "PBEsol": -0.18, "HSE06": 0.09, "DD-PBE0": 0.14}, "r²SCAN_lowest_sites": {"cell 1": {"from_its_crystal_eV": 2.61, "film's_bonds_changed": "none", "neighbours_Å": "none (the nearest is H at 2.81)", "guest's_Bader_charge_e": 0.09, "cell's_moment_μB": 1.0, "guest's_Hirshfeld_moment_μB": 0.68, "highest_filled_level": {"over_the_film's_valence_edge_eV": 3.52, "share_on_the_guest": 0.61}, "lowest_empty_level": {"over_the_film's_valence_edge_eV": 4.61, "share_on_the_guest": 0.57}, "atoms_within_3.6_Å_of_the_guest_xyz": "H 1.23 2.05 -1.46; H -2.40 0.37 -1.46; O -2.35 0.84 1.53; H 2.91 -0.95 -0.07; H 2.54 0.82 1.61; O -0.22 1.01 2.99; O 0.83 -3.20 -0.01; O -1.76 -2.78 0.56"}, "cell 2": {"from_its_crystal_eV": 2.6, "film's_bonds_changed": "none", "neighbours_Å": "none (the nearest is O at 2.72)", "guest's_Bader_charge_e": 0.08, "cell's_moment_μB": 1.0, "guest's_Hirshfeld_moment_μB": 0.69, "highest_filled_level": {"over_the_film's_valence_edge_eV": 3.61, "share_on_the_guest": 0.62}, "lowest_empty_level": {"over_the_film's_valence_edge_eV": 4.73, "share_on_the_guest": 0.57}, "atoms_within_3.6_Å_of_the_guest_xyz": "O 0.36 2.00 1.80; H -2.19 -0.48 -1.64; H 2.36 -1.79 -0.15; O 2.32 0.33 2.09; H -2.92 -1.49 0.76; H -0.57 -0.69 -3.35; H 0.70 -1.81 -2.88; Si 1.63 1.62 2.76"}, "cell 3": {"from_its_crystal_eV": 2.64, "film's_bonds_changed": "none", "neighbours_Å": "none (the nearest is O at 3.10)", "guest's_Bader_charge_e": 0.08, "cell's_moment_μB": 1.0, "guest's_Hirshfeld_moment_μB": 0.72, "highest_filled_level": {"over_the_film's_valence_edge_eV": 3.59, "share_on_the_guest": 0.68}, "lowest_empty_level": {"over_the_film's_valence_edge_eV": 4.71, "share_on_the_guest": 0.63}, "atoms_within_3.6_Å_of_the_guest_xyz": "O -0.51 1.47 2.68; O -2.66 0.92 1.31; H 1.45 -1.96 2.03; H 2.73 -1.47 0.92; H -2.46 -2.12 0.68; O 2.27 -0.17 -2.53; O 1.39 2.28 -2.23; H -1.18 -1.55 2.91; O 2.06 1.04 2.71; O 0.19 3.59 -0.16"}}}, "+1": {"mean_from_its_crystal_eV": {"r²SCAN": 1.98, "r²SCAN+rVV10": 1.9, "PBEsol": 2.27}, "mean_from_the_free_atom_eV": {"r²SCAN": -0.89, "r²SCAN+rVV10": -1.27, "PBEsol": -0.82, "HSE06": -0.67, "DD-PBE0": -1.15}, "r²SCAN_lowest_sites": {"cell 1": {"from_its_crystal_eV": 2.08, "charge_correction_in_that_eV": 0.44, "film's_bonds_changed": "none", "neighbours_Å": "H 2.26, O 2.41, O 2.46, O 2.48, O 2.49", "guest's_Bader_charge_e": 0.72, "cell's_moment_μB": 0, "highest_filled_level": {"over_the_film's_valence_edge_eV": -0.7, "share_on_the_guest": 0.58}, "lowest_empty_level": {"over_the_film's_valence_edge_eV": 4.45, "share_on_the_guest": 0.36}, "atoms_within_3.6_Å_of_the_guest_xyz": "H 0.21 -2.11 0.78; O -0.98 1.83 1.23; O 0.50 0.47 -2.37; O 2.07 0.63 1.22; O -2.02 -1.45 -0.23; C 1.06 -2.16 1.48; O -0.47 2.51 -1.23; Si 2.46 -0.97 1.34; Si 0.59 -1.07 -2.93; Si -1.32 2.92 0.06; O 1.68 -1.85 -2.02; Si -2.26 -1.42 -1.85; O -0.86 -1.76 -2.59; O -0.26 0.40 3.30; Si -0.09 1.97 -2.71; H 0.66 -2.21 2.49; O -2.11 -1.21 2.37; Si -0.42 1.93 2.78; Si -3.04 -1.29 1.06; O -2.73 0.08 -2.21; O 3.30 -1.38 0.01"}, "cell 2": {"from_its_crystal_eV": 1.9, "charge_correction_in_that_eV": 0.44, "film's_bonds_changed": "none", "neighbours_Å": "O 2.34, O 2.46, O 2.48, O 2.55", "guest's_Bader_charge_e": 0.73, "cell's_moment_μB": 0, "highest_filled_level": {"over_the_film's_valence_edge_eV": -0.81, "share_on_the_guest": 0.61}, "lowest_empty_level": {"over_the_film's_valence_edge_eV": 4.31, "share_on_the_guest": 0.42}, "atoms_within_3.6_Å_of_the_guest_xyz": "O 1.82 -0.38 -1.42; O -1.37 -1.90 0.74; O -1.05 1.91 1.17; O 0.71 0.48 2.40; O -1.30 -1.63 -1.85; Si 0.15 2.02 2.25; Si -2.32 -1.91 -0.61; Si 1.45 0.56 -2.71; O 1.16 2.03 -2.09; H 2.88 -0.74 1.18; Si 2.58 -1.79 -1.00; O 1.37 -2.88 -0.98; O -3.30 -0.62 -0.49; O 0.15 -0.08 -3.40; Si -0.78 -2.86 1.96"}, "cell 3": {"from_its_crystal_eV": 1.97, "charge_correction_in_that_eV": 0.44, "film's_bonds_changed": "none", "neighbours_Å": "O 2.42, O 2.54, O 2.56, O 2.59, O 2.64", "guest's_Bader_charge_e": 0.75, "cell's_moment_μB": 0, "lowest_empty_level": {"over_the_film's_valence_edge_eV": 4.14, "share_on_the_guest": 0.42}, "atoms_within_3.6_Å_of_the_guest_xyz": "O -0.91 2.15 0.63; O 0.83 -1.42 1.94; O -0.43 -1.18 -2.23; O -0.03 -2.59 -0.15; O 1.32 2.20 -0.63; H -2.66 -0.37 0.29; H 2.42 -0.51 -1.65; H -2.83 0.77 -1.07; C -3.10 0.58 -0.03; H 3.18 -0.10 -0.09; Si 0.29 3.17 0.21; Si 0.90 -2.89 1.17; O -0.26 0.57 3.20; Si -0.12 -2.74 -1.78; O -0.06 1.30 -3.08; Si -2.51 1.98 1.01; C 3.16 0.14 -1.15; Si 0.11 -0.99 3.33; Si -0.39 -0.21 -3.55"}}}, "+2": {"mean_from_its_crystal_eV": {"r²SCAN": 5.82, "r²SCAN+rVV10": 5.68, "PBEsol": 5.99}, "mean_from_the_free_atom_eV": {"r²SCAN": 2.95, "r²SCAN+rVV10": 2.51, "PBEsol": 2.9, "HSE06": 2.91, "DD-PBE0": 2.28}, "r²SCAN_lowest_sites": {"cell 1": {"from_its_crystal_eV": 5.99, "charge_correction_in_that_eV": 1.62, "film's_bonds_changed": {"broken": {"Si–C": 1}, "made": {"Si–O": 1}}, "neighbours_Å": "C 2.26, O 2.44, O 2.49, O 2.71", "guest's_Bader_charge_e": 0.7, "cell's_moment_μB": 1.0, "guest's_Hirshfeld_moment_μB": 0.27, "highest_filled_level": {"over_the_film's_valence_edge_eV": -0.75, "share_on_the_guest": 0.39}, "lowest_empty_level": {"over_the_film's_valence_edge_eV": 0.99, "share_on_the_guest": 0.31}, "atoms_within_3.6_Å_of_the_guest_xyz": "C 0.48 -2.07 0.77; O -0.75 2.21 0.70; O -2.25 -0.91 -0.56; H -0.52 -2.42 0.98; H 1.10 -1.81 1.62; H 0.95 -2.52 -0.10; O 0.23 0.90 -2.54; O -0.19 0.77 2.80; O 2.53 1.64 0.44; O -2.34 -0.46 2.02; O 1.48 -1.40 -2.47; O 3.07 -0.83 -0.47; Si -0.31 2.31 2.29; Si 0.32 -0.57 -3.26; Si 3.25 0.24 0.67; O -1.09 -1.32 -2.91; Si -3.20 -0.97 0.77; Si -2.49 -0.93 -2.18; Si -1.37 -0.23 3.31"}, "cell 2": {"from_its_crystal_eV": 5.41, "charge_correction_in_that_eV": 1.38, "film's_bonds_changed": {"broken": {"Si–C": 1}, "made": {"Si–O": 1}}, "neighbours_Å": "C 2.17, O 2.27, O 2.43", "guest's_Bader_charge_e": 0.72, "cell's_moment_μB": 1.0, "guest's_Hirshfeld_moment_μB": 0.34, "highest_filled_level": {"over_the_film's_valence_edge_eV": -0.89, "share_on_the_guest": 0.44}, "lowest_empty_level": {"over_the_film's_valence_edge_eV": 0.69, "share_on_the_guest": 0.36}, "atoms_within_3.6_Å_of_the_guest_xyz": "C -0.77 -1.97 0.48; O 1.08 1.60 -1.19; O -0.50 0.59 2.30; H -1.77 -1.71 0.81; H -0.06 -2.27 1.25; H -0.68 -2.47 -0.48; O 1.25 -0.53 -2.74; Si 2.00 0.85 -2.37; O 1.52 -0.91 2.90; O -2.06 2.44 1.20; Si 0.73 0.43 3.37; Si -1.82 1.57 2.51; Si 1.04 3.26 -0.95"}, "cell 3": {"from_its_crystal_eV": 6.06, "charge_correction_in_that_eV": 1.75, "film's_bonds_changed": {"broken": {"Si–C": 1}, "made": {"Si–O": 1}}, "neighbours_Å": "C 2.24, O 2.38, O 2.51, O 2.60", "guest's_Bader_charge_e": 0.73, "cell's_moment_μB": 1.0, "guest's_Hirshfeld_moment_μB": 0.28, "highest_filled_level": {"over_the_film's_valence_edge_eV": -0.73, "share_on_the_guest": 0.4}, "lowest_empty_level": {"over_the_film's_valence_edge_eV": 1.07, "share_on_the_guest": 0.32}, "atoms_within_3.6_Å_of_the_guest_xyz": "C -2.00 0.42 0.91; O 1.43 -1.10 1.55; O 1.06 2.22 -0.46; O 0.11 0.14 -2.59; H -2.58 -0.35 0.41; H -1.76 0.27 1.96; H -2.17 1.44 0.58; O -0.32 -2.82 0.77; O 2.53 1.26 1.43; O -1.14 2.32 -1.85; Si -1.20 1.07 -2.87; Si 0.81 -2.57 1.91; O 2.68 -0.12 -2.04; Si 2.80 -0.25 1.97; Si 2.56 2.31 0.22; Si 0.15 3.22 -1.39"}}}}, "run_times": ["the guest's starting places, by geometry alone, 3 runs: 9 to 10 s each on 4 vCPUs (AMD EPYC 9755).", "relaxations with a learned potential, and not DFT, 24 runs (126 atoms): 3 to 31 s each on one shared H100.", "relaxations at each charge, in r²SCAN at the searches' cutoff, in our DFT code, 3 runs (126 atoms): 84 to 117 s each on one H100.", "single points in r²SCAN, then r²SCAN+rVV10, then PBEsol, with the search for lower states, in our DFT code, 15 runs (125 to 126 atoms): 50 to 242 s each on 8 vCPUs (AMD EPYC, AMD EPYC 9755, Intel Xeon).", "single points in HSE06, then DD-PBE0, with the search for lower states, in our DFT code, 3 runs (125 atoms): 14 to 23 s each on one H200.", "single points in HSE06, then DD-PBE0, with the search for lower states, in our DFT code, 12 runs (126 atoms): 16 to 37 s each on one H100.", "relaxations of the film with the guest taken out, in r²SCAN at the searches' cutoff, in our DFT code, 3 runs (125 atoms): 280 to 304 s each on 4 vCPUs (AMD EPYC 9755).", "single points in r²SCAN, with the search for lower states, in our DFT code, 2 runs (125 atoms): 48 to 49 s each on 8 vCPUs (AMD EPYC 9755).", "the free atom in r²SCAN, in our DFT code (1 atoms): 19 s on 8 vCPUs (AMD EPYC).", "the free atom in r²SCAN+rVV10, in our DFT code (1 atoms): 20 s on 8 vCPUs (AMD EPYC).", "the free atom in PBEsol, in our DFT code (1 atoms): 10 s on 8 vCPUs (AMD EPYC).", "the free atom in HSE06, in our DFT code (1 atoms): 25 s on 8 vCPUs (AMD EPYC).", "the free atom in DD-PBE0, in our DFT code (1 atoms): 59 s on 8 vCPUs (AMD EPYC).", "the guest's own crystal, relaxed in r²SCAN, in our DFT code (1 atoms): 9 s on 8 vCPUs (AMD EPYC).", "the guest's own crystal, relaxed in r²SCAN+rVV10, in our DFT code (1 atoms): 10 s on 8 vCPUs (AMD EPYC).", "the guest's own crystal, relaxed in PBEsol, in our DFT code (1 atoms): 7 s on 8 vCPUs (AMD EPYC)."]}